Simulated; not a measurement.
{"material": "amorphous SiO₂/largely crystalline HfO₂ with an oxide layer of 75% Ti and 25% Yb", "family": "dipole layers between amorphous silica and largely crystalline hafnia", "design": {"dopant": "Ti", "codopant": "Yb", "share": 25}, "added_cations_1e14_per_cm2": {"Ti": 5.44, "Yb": 1.81}, "method": "Learned potentials made this structure. NEP89 quenched the two films, and PET-MAD relaxed them, and then, with every mass set to 25 u, melted the middle of the stack at 5000 K, held it at 3200 K for 4.5 ps, cooled it to 1400 K in 9 ps and then to 100 K, and relaxed it. r²SCAN in VASP at 420 eV (PAW, Γ point, dipole correction) then relaxed it for up to 12 steps, towards 0.12 eV/Å. Atoms tagged 0 stayed where the potentials put them, and those tagged 2 moved as one body. A threshold shift is the vacuum step of a blank, which is the same stack with a layer of HfO₂, less this stack's. The learned potential is poor for open 4f shells, so it melted Lu in place of Yb, and only the DFT relaxation tells the two apart. There Yb is trivalent, with its 4f electrons held in the core, so their levels are left out of the gap. Our DFT code has no PAW file of Eu, Gd or Yb with 4f in the core, so VASP calculated these cells. The undoped ones are our DFT code's.", "check_against_measurements": "This method missed its check: for six elements, differences between mean shifts were 0.32 V off, where 0.25 was allowed and predicting no change gives 0.44. That supports a large change's direction, and not its size. The other quantities are unchecked. Measured with Ti alone, in other stacks: about +0.25 V for 1 nm of its oxide (Maeng et al., Applied Physics Letters 96, 082905, 2010). No measured shift was compared for Yb.", "limits": "There is no silicon channel, gate metal or fixed charge, and the layer was put at the interface by hand. The potentials have no explicit long-range electrostatics. PET-MAD's energies favour large dipoles more than r²SCAN's do, so it probably exaggerates differences between layers. The slab's free faces can set its gap. The melt's height is fixed by an assumed volume for each oxide, which the added thickness mostly repeats.", "note": "This is one small glass. Its step scatters from glass to glass by 0.6 to 1.2 V, depending on the layer, so only the mean of many is a prediction. A state's shares are of its weight inside VASP's PAW spheres, and another division would give other shares.", "zero_of_the_shifts": "The blank only adds HfO₂ to HfO₂, which should shift nothing, yet its vacuum step lies 0.26 ± 0.05 V from that of the stack with no layer, for an unknown cause. So the zero of these shifts is unsure by about that much, and those from the blank were mostly more negative than the measured ones. This layer's mean shift is negative from the blank and positive from the stack with no layer, so the calculation doesn't show which way it moves a threshold.", "threshold_shift_of_all_cells_V": {"mean": -0.087, "standard_error": 0.07, "cells": 126, "mean_from_the_stack_with_no_layer": 0.182}, "r2SCAN": {"vacuum_step_hafnia_less_silica_eV": 0.802, "slab_gap_eV": 2.051, "highest_filled_state_shares": {"O": 0.9, "Si": 0.0, "Hf": 0.07, "Ti": 0.0, "Yb": 0.02}, "lowest_empty_state_shares": {"O": 0.12, "Si": 0.02, "Hf": 0.0, "Ti": 0.87, "Yb": 0.0}, "threshold_shift_V": -1.768, "largest_force_left_eV_per_angstrom": 0.087, "dopants": {"Ti": {"effective_coordination_number": 4.53, "oxygen_bond_angstrom": 1.874, "share_of_its_oxygens_on_Si": 0.48, "share_of_its_oxygens_on_Hf": 0.48}, "Yb": {"effective_coordination_number": 5.39, "oxygen_bond_angstrom": 2.194, "share_of_its_oxygens_on_Si": 0.36, "share_of_its_oxygens_on_Hf": 0.73}}, "Si_O_Si_bridges": 38, "oxygens_on_one_Si": 19, "O_O_bonds": 0}, "HSE06_on_that_structure": {"slab_gap_eV": 3.223}, "structure_from_the_learned_potentials": {"cell_angstrom": [10.5, 10.5, 29.0], "elements": "O Si Si Si O O O Si O O O O O O O Si O O Si Si O O Si O O Si O O Si O Si O Si O Si O O O Si O O O O O Si Si O O O Si O O O O Si O O Si O O O O O Si O Si O Si Si Si O O O O Hf O O O Hf Hf O Hf O Hf Hf O O Hf O O O O Hf O O O O Hf Hf O O O Hf O O Hf O O O O Hf O Hf Hf O O Hf Hf Hf O O O O O O O O O Hf O O Hf Hf Hf Hf O O O O Hf O O O O O Ti O O O Yb O O O O Ti Yb O O Ti Ti O O O O Ti Ti O", "tags": "00010101100101010011101101110001011110000001000010010101011110101100010112121211111222221212111212222222112122211212121121221211112122121122211111111111111111111111111", "positions_angstrom": [[7.743, 0.365, 5.607], [9.655, 6.299, 8.226], [7.18, 1.645, 6.482], [6.812, 6.069, 17.133], [1.966, 5.513, 5.809], [2.437, 3.31, 9.761], [10.245, 7.582, 7.441], [2.426, 9.347, 10.338], [2.33, 0.448, 10.757], [6.762, 8.245, 5.412], [7.498, 1.3, 8.06], [8.77, 2.124, 12.547], [8.402, 5.485, 7.575], [5.868, 10.416, 12.492], [0.429, 5.288, 8.147], [8.784, 8.177, 13.467], [3.124, 0.401, 6.833], [3.268, 7.054, 7.571], [7.26, 5.628, 14.316], [1.952, 3.955, 11.341], [6.143, 3.117, 12.743], [9.973, 4.476, 5.855], [4.668, 7.449, 11.046], [1.116, 5.299, 11.222], [5.882, 6.712, 7.4], [2.156, 9.475, 14.176], [6.17, 7.981, 11.33], [7.179, 10.131, 10.17], [1.796, 0.036, 7.703], [5.55, 1.588, 6.283], [4.544, 6.226, 8.158], [1.29, 8.357, 10.916], [3.195, 3.532, 8.25], [9.498, 6.713, 9.787], [7.653, 2.946, 13.326], [9.932, 7.314, 12.692], [1.866, 9.154, 18.316], [1.057, 1.199, 8.598], [6.973, 10.341, 8.609], [4.412, 6.795, 5.273], [4.245, 4.676, 7.776], [9.366, 8.758, 5.421], [4.045, 2.17, 8.358], [5.287, 0.196, 15.139], [7.913, 9.271, 6.002], [8.308, 4.665, 6.178], [7.144, 5.593, 5.374], [2.264, 9.379, 8.749], [3.203, 3.962, 12.265], [2.872, 6.86, 5.994], [5.365, 10.351, 8.251], [4.648, 6.42, 9.758], [7.734, 9.245, 7.65], [2.084, 7.826, 14.421], [6.051, 6.814, 5.788], [0.979, 2.55, 11.367], [7.751, 3.126, 6.152], [6.814, 9.454, 11.603], [7.774, 5.407, 15.923], [5.11, 2.998, 15.375], [3.979, 6.781, 12.317], [1.903, 3.441, 7.238], [8.208, 9.223, 12.371], [0.908, 4.65, 6.715], [3.371, 4.731, 14.841], [4.721, 0.274, 13.598], [0.64, 10.018, 6.732], [0.274, 8.526, 6.241], [4.538, 0.976, 7.401], [1.619, 1.713, 10.074], [1.712, 7.989, 5.603], [9.205, 9.062, 14.743], [7.646, 7.134, 13.906], [2.107, 5.739, 21.906], [7.505, 2.393, 19.366], [10.08, 2.244, 21.699], [7.43, 5.717, 18.586], [2.108, 9.24, 21.908], [2.867, 0.35, 17.519], [1.898, 5.62, 18.896], [7.272, 10.416, 16.563], [9.154, 5.96, 19.745], [8.146, 4.51, 13.558], [3.573, 9.238, 23.306], [6.238, 0.495, 22.204], [7.353, 2.246, 21.907], [4.825, 5.744, 21.722], [6.238, 7.493, 22.204], [8.849, 7.881, 19.722], [4.868, 0.492, 23.679], [10.491, 6.66, 15.666], [7.684, 3.995, 23.723], [1.262, 7.979, 16.509], [1.057, 4.044, 20.055], [8.916, 1.05, 19.147], [7.35, 9.245, 21.909], [1.594, 4.248, 16.999], [3.573, 2.238, 23.306], [8.83, 2.243, 23.287], [10.122, 7.494, 23.654], [7.682, 0.496, 23.722], [10.079, 5.743, 21.699], [3.572, 5.738, 23.304], [4.825, 9.244, 21.723], [0.854, 7.312, 20.066], [10.124, 4.898, 16.33], [2.425, 7.488, 23.722], [6.081, 0.996, 19.975], [2.425, 3.988, 23.722], [4.869, 7.49, 23.679], [0.994, 0.489, 22.187], [5.313, 5.437, 17.175], [3.597, 3.734, 16.692], [0.993, 3.988, 22.184], [6.957, 2.614, 17.485], [2.425, 0.488, 23.727], [4.423, 2.128, 19.675], [8.83, 5.742, 23.286], [10.475, 2.293, 19.517], [3.545, 4.181, 18.824], [10.124, 3.99, 23.655], [8.831, 3.781, 19.928], [10.121, 0.493, 23.655], [4.869, 3.992, 23.68], [5.78, 7.68, 20.061], [4.826, 2.245, 21.723], [2.432, 6.631, 17.171], [6.851, 7.684, 16.912], [4.134, 8.759, 19.694], [3.479, 0.363, 19.608], [2.108, 2.237, 21.908], [3.861, 6.593, 14.283], [0.993, 7.49, 22.184], [8.829, 9.243, 23.287], [10.462, 9.09, 19.506], [7.352, 5.744, 21.907], [4.031, 1.708, 13.346], [4.372, 1.897, 17.652], [7.683, 7.493, 23.721], [6.238, 3.994, 22.205], [10.078, 9.243, 21.699], [3.381, 6.916, 19.57], [10.367, 5.816, 18.191], [0.683, 0.415, 20.197], [5.682, 5.46, 14.094], [9.056, 10.053, 16.253], [3.887, 8.814, 10.649], [2.524, 2.024, 15.983], [2.19, 9.804, 15.809], [10.465, 1.644, 13.622], [4.864, 7.985, 15.233], [3.57, 9.66, 13.408], [1.356, 1.548, 18.129], [1.026, 10.323, 13.442], [0.748, 2.357, 16.504], [5.186, 5.657, 19.436], [0.136, 3.402, 14.953], [5.943, 3.722, 20.085], [6.363, 1.753, 16.064], [0.212, 6.919, 11.157], [10.004, 9.036, 17.415], [7.559, 2.186, 14.789], [4.591, 9.37, 17.744], [10.141, 0.94, 15.734], [5.758, 9.046, 16.365], [4.553, 3.45, 13.612], [9.915, 3.14, 17.579]]}, "structure_after_r2SCAN": {"cell_angstrom": [10.5, 10.5, 29.0], "elements": "O Si Si Si O O O Si O O O O O O O Si O O Si Si O O Si O O Si O O Si O Si O Si O Si O O O Si O O O O O Si Si O O O Si O O O O Si O O Si O O O O O Si O Si O Si Si Si O O O O Hf O O O Hf Hf O Hf O Hf Hf O O Hf O O O O Hf O O O O Hf Hf O O O Hf O O Hf O O O O Hf O Hf Hf O O Hf Hf Hf O O O O O O O O O Hf O O Hf Hf Hf Hf O O O O Hf O O O O O Ti O O O Yb O O O O Ti Yb O O Ti Ti O O O O Ti Ti O", "tags": "00010101100101010011101101110001011110000001000010010101011110101100010112121211111222221212111212222222112122211212121121221211112122121122211111111111111111111111111", "positions_angstrom": [[7.743, 0.365, 5.607], [9.655, 6.299, 8.226], [7.18, 1.645, 6.482], [6.702, 5.788, 16.985], [1.966, 5.513, 5.809], [2.427, 3.291, 9.744], [10.245, 7.582, 7.441], [2.434, 9.325, 10.343], [2.337, 0.431, 10.744], [6.762, 8.245, 5.412], [7.498, 1.3, 8.06], [8.693, 1.929, 12.327], [8.402, 5.485, 7.575], [5.802, 10.287, 12.442], [0.429, 5.288, 8.147], [8.71, 8.01, 13.441], [3.124, 0.401, 6.833], [3.268, 7.054, 7.571], [7.188, 5.406, 14.166], [1.909, 3.923, 11.326], [6.072, 2.913, 12.575], [9.973, 4.476, 5.855], [4.658, 7.396, 11.034], [1.094, 5.27, 11.16], [5.882, 6.712, 7.4], [2.052, 9.254, 14.058], [6.174, 7.905, 11.257], [7.194, 10.089, 10.158], [1.796, 0.036, 7.703], [5.55, 1.588, 6.283], [4.544, 6.226, 8.158], [1.289, 8.334, 10.899], [3.195, 3.532, 8.25], [9.474, 6.722, 9.772], [7.578, 2.724, 13.145], [9.912, 7.21, 12.677], [1.813, 8.854, 18.185], [1.057, 1.199, 8.598], [6.973, 10.341, 8.609], [4.412, 6.795, 5.273], [4.245, 4.676, 7.776], [9.366, 8.758, 5.421], [4.045, 2.17, 8.358], [5.156, -0.002, 15.046], [7.913, 9.271, 6.002], [8.308, 4.665, 6.178], [7.144, 5.593, 5.374], [2.264, 9.379, 8.749], [3.194, 3.928, 12.197], [2.872, 6.86, 5.994], [5.365, 10.351, 8.251], [4.641, 6.375, 9.743], [7.734, 9.245, 7.65], [2.02, 7.598, 14.282], [6.051, 6.814, 5.788], [0.943, 2.523, 11.327], [7.751, 3.126, 6.152], [6.802, 9.373, 11.577], [7.678, 5.164, 15.768], [5.083, 2.797, 15.254], [3.946, 6.701, 12.264], [1.903, 3.441, 7.238], [8.18, 9.113, 12.366], [0.908, 4.65, 6.715], [3.322, 4.496, 14.754], [4.606, 0.12, 13.507], [0.64, 10.018, 6.732], [0.274, 8.526, 6.241], [4.538, 0.976, 7.401], [1.62, 1.695, 10.071], [1.712, 7.989, 5.603], [9.082, 8.844, 14.755], [7.582, 6.913, 13.755], [1.949, 5.415, 21.721], [7.373, 2.064, 19.216], [9.922, 1.919, 21.514], [7.305, 5.418, 18.436], [1.95, 8.915, 21.724], [2.796, 0.077, 17.384], [1.778, 5.328, 18.743], [7.152, 10.188, 16.457], [9.036, 5.628, 19.567], [8.072, 4.289, 13.405], [3.416, 8.914, 23.121], [6.08, 0.171, 22.019], [7.195, 1.922, 21.722], [4.668, 5.42, 21.537], [6.08, 7.169, 22.02], [8.753, 7.546, 19.536], [4.711, 0.168, 23.494], [10.41, 6.398, 15.493], [7.526, 3.671, 23.538], [1.166, 7.716, 16.364], [0.913, 3.738, 19.871], [8.799, 0.769, 18.833], [7.193, 8.92, 21.724], [1.522, 3.984, 16.808], [3.416, 1.913, 23.121], [8.672, 1.919, 23.102], [9.965, 7.169, 23.469], [7.524, 0.172, 23.537], [9.921, 5.418, 21.514], [3.414, 5.414, 23.119], [4.667, 8.919, 21.538], [0.739, 6.976, 19.891], [10.054, 4.639, 16.161], [2.268, 7.163, 23.538], [5.952, 0.682, 19.812], [2.268, 3.664, 23.537], [4.711, 7.165, 23.495], [0.836, 0.164, 22.002], [5.199, 5.163, 17.007], [3.54, 3.469, 16.561], [0.836, 3.664, 22.0], [6.904, 2.391, 17.328], [2.267, 0.164, 23.542], [4.289, 1.836, 19.523], [8.672, 5.418, 23.102], [10.352, 1.986, 19.329], [3.425, 3.894, 18.66], [9.966, 3.666, 23.47], [8.706, 3.441, 19.739], [9.963, 0.169, 23.47], [4.711, 3.668, 23.496], [5.625, 7.375, 19.88], [4.668, 1.921, 21.538], [2.306, 6.358, 17.016], [6.738, 7.408, 16.777], [3.975, 8.451, 19.53], [3.365, 0.073, 19.447], [1.95, 1.913, 21.724], [3.778, 6.368, 14.2], [0.835, 7.165, 22.0], [8.671, 8.918, 23.102], [10.361, 8.752, 19.365], [7.194, 5.419, 21.723], [3.933, 1.557, 13.227], [4.323, 1.614, 17.514], [7.526, 7.169, 23.536], [6.08, 3.67, 22.02], [9.921, 8.919, 21.514], [3.252, 6.603, 19.404], [10.256, 5.514, 18.015], [0.516, 0.102, 20.012], [5.603, 5.246, 13.941], [8.968, 9.863, 16.262], [3.892, 8.76, 10.602], [2.498, 1.766, 15.85], [2.078, 9.557, 15.69], [10.274, 1.373, 13.558], [4.774, 7.776, 15.08], [3.448, 9.517, 13.28], [1.288, 1.277, 17.983], [0.886, 10.076, 13.343], [0.72, 2.128, 16.368], [5.063, 5.356, 19.288], [0.045, 3.131, 14.786], [5.811, 3.4, 19.904], [6.307, 1.513, 15.92], [0.205, 6.894, 11.14], [9.947, 8.743, 17.302], [7.508, 1.91, 14.587], [4.486, 9.094, 17.602], [10.059, 0.693, 15.648], [5.678, 8.808, 16.254], [4.514, 3.288, 13.515], [9.861, 2.889, 17.41]]}, "run_times": ["melt and quench of 2 cells with the learned potential PET-MAD, 64 runs (167 atoms): 2,597 to 5,814 s each on 4 vCPUs (AMD EPYC, Intel Xeon).", "r²SCAN relaxation in VASP, 128 runs (167 atoms): 1,083 to 16,173 s each on 16 vCPUs (AMD EPYC, Intel Xeon).", "HSE06 single point in VASP, 4 runs (167 atoms): 1,856 to 2,210 s each on 16 vCPUs (AMD EPYC, Intel Xeon)."]}